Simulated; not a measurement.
{"formula": "Zn2Ni9O13", "space_group": "C2/m", "property": "band gap", "method": {"name": "HSE06, without phonons or spin–orbit coupling", "program": "dft", "known_error": "In our tests HSE06 left no gap in two magnets that are measured to have one of about 1 eV or more."}, "notes": ["The calculation keeps the crystal's symmetry, so it could miss a gap that needs orbitals or charges to order, or atoms to pair.", "The remaining notes are on the crystal's structure and ground state.", "r²SCAN+U can choose the wrong magnetic order, or give one to a crystal that really has none."], "caution": "The crystal's structure or ground state is in some doubt; see the notes after the results.", "values": {"band_gap_eV": 0.0, "sizes_of_the_largest_moments_within_atomic_spheres_μB": {"Ni": 1.7, "O": 0.34}}, "structure": {"cell": {"a": 9.662, "b": 2.872, "c": 16.217, "beta": 98.6}, "sites": [["Zn", "4i", 0.2821, 0, 0.2683], ["Ni", "2a", 0, 0, 0], ["Ni", "4i", 0.1472, 0, 0.5401], ["Ni", "4i", 0.2519, 0, 0.9181], ["Ni", "4i", 0.4382, 0, 0.6251], ["Ni", "4i", 0.4965, 0, 0.8352], ["O", "2d", 0, 0.5, 0.5], ["O", "4i", 0.0879, 0, 0.6442], ["O", "4i", 0.1085, 0, 0.107], ["O", "4i", 0.1299, 0, 0.8086], ["O", "4i", 0.2063, 0, 0.4322], ["O", "4i", 0.3633, 0, 0.7304], ["O", "4i", 0.3758, 0, 0.0376]], "relaxed_in": "r²SCAN+U (U = 2.4 eV on Ni)", "starting_structure": "a calculated one from the Materials Project"}, "ground_state": {"method": "r²SCAN+U", "program": "dft", "energy_above_hull_meV_per_atom": 91, "band_gap_eV": 0.0, "magnetic_order": "ferrimagnetic", "kind_of_order_is_decided_in_this_method": false}, "notes_on_the_results": {"notes": ["Neither spin has a gap at the Fermi level in HSE06.", "The remaining notes are on the crystal's structure and ground state.", "The magnetic order is undecided, since the runs disagree on how the lowest states rank.", "In its magnetic order, a distortion shifts atoms by up to 0.01 Å, which is averaged out in the structure that is given.", "The crystal comes out as a metal with its U, which suits insulators: a U favours moments, and an order of charges or orbitals that would open a gap can be missed."]}, "run_times": {"this_property": ["HSE06 single point with band energies, 2 runs (24 atoms, 90 k-points, bands at 13 k-points, spin-polarised): 35 to 50 min each on 16 vCPUs (AMD EPYC).", "PBEsol+U single point, 2 runs (24 atoms, 15 k-points, spin-polarised): 14 to 15 s each on 4 vCPUs (AMD EPYC).", "PBEsol+U search for the lowest filling of the orbitals (24 atoms, 15 k-points, spin-polarised, light settings): 57 s on 4 vCPUs (AMD EPYC).", "Together these used 23 vCPU-hours."]}}